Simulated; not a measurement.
{"formula": "CaAl4Se7", "space_group": "Pmn2_1", "property": "orbital make-up of the electronic states", "method": {"name": "r²SCAN+rVV10, with Löwdin's projections of the states", "program": "our DFT code", "known_error": "In our tests on 61 crystals, our DFT code and VASP agreed within 0.05 eV on a centre and 1 point on a share nine times in ten, but another choice of orbitals often changes a share by 10 to 60% of itself, and typically moves a centre by 0.1 eV, or by 0.3 for an early metal's d and 0.7 for a metal's p."}, "notes": ["Our DFT code projects the states on free atoms' orbitals, made orthogonal by Löwdin's method, and our own script averages over energy, so counts and shares are approximate.", "A shell's centre is the mean energy of the middle 80% of its filled states, over all its element's atoms, and its marks are the means around their 10% and 90% points. Its count includes its share of the bonds, so a formally empty shell has one too.", "Energies are from the valence-band top, and states are counted down to −17 eV. A shell may have gaps between its marks, so its centre is a mean and needn't be a level. Weight in a distant band can pull a mark far out, and the centre too.", "The shares of the highest filled and the lowest empty state are means over any states that are degenerate with them. Those within 0.3 eV can differ, since a flatter band nearby can outweigh that state.", "The rest of the states lies in shells that aren't named, such as most elements' outer s, or in no orbital, as between the atoms. At the lowest empty state it is so large that the named shells are a poor description. Most metals' empty p shells aren't projected on, so their neighbours' counts and shares take in part of that weight.", "The empty d shell of Ca is projected on for the shares, and not for the counts.", "The d shell of Ca is wide enough to take in part of the neighbours' states, so its weight in the filled states can be too high.", "These states are calculated without spin–orbit coupling, which would split Se 4p.", "The remaining notes are on the crystal's structure and ground state.", "The gap in r²SCAN+rVV10 is typically 20 to 30% too narrow, by our tests."], "structure": {"cell": {"a": 15.661, "b": 6.493, "c": 6.316}, "sites": [["Ca", "2a", 0, 0.077, 0], ["Al", "4b", 0.1207, 0.65, 0.2212], ["Al", "4b", 0.2493, 0.8356, 0.7324], ["Se", "2a", 0, 0.8183, 0.3696], ["Se", "4b", 0.1148, 0.7178, 0.8514], ["Se", "4b", 0.1159, 0.2997, 0.3249], ["Se", "4b", 0.2519, 0.8071, 0.3462]], "relaxed_in": "r²SCAN+rVV10", "starting_structure": "a calculated one from the Alexandria database"}, "values": {"filled_shells": {"Al 3p": {"electrons_per_atom": 1.7, "centre_eV": null, "lower_mark_eV": null, "upper_mark_eV": -1.3}, "Se 4p": {"electrons_per_atom": 4.7, "centre_eV": -1.9, "lower_mark_eV": -4.5, "upper_mark_eV": -0.4}}, "shares_within_0.3_eV_of_the_valence_band_top_percent": {"Se 4p": 91, "Ca 3d": 3, "Al 3p": 2, "the rest": 4}, "shares_within_0.3_eV_of_the_conduction_band_bottom_percent": {"Ca 3d": 29, "Al 3p": 20, "Se 4p": 12, "the rest": 39}, "shares_of_the_highest_filled_state_percent": {"Se 4p": 90, "Ca 3d": 5, "Al 3p": 1, "the rest": 4}, "shares_of_the_lowest_empty_state_percent": {"Ca 3d": 21, "Al 3p": 15, "Se 4p": 12, "the rest": 52}}, "ground_state": {"method": "r²SCAN+rVV10", "program": "our DFT code", "energy_above_hull_meV_per_atom": 60, "magnetic_order": "none"}, "notes_on_the_results": {"notes": ["Part of Al 3p lies far down, among the s bands, which pull its lower mark down to −12.5 eV, and can pull its centre too, which comes out at −5.41 eV, so neither is given as a value."]}, "run_times": {"this_property": ["Our DFT code, r²SCAN+rVV10 single point with density of states, 2 runs (24 atoms, 48 k-points, 324-point k-mesh for the density of states): 2.1 min each on 16 vCPUs (AMD EPYC).", "Of these, the runs added for the analysis of the shells (methods run: r²SCAN+rVV10) used 33 vCPU-minutes.", "Of these, the runs added for the analysis of the band edges (methods run: r²SCAN+rVV10) used 33 vCPU-minutes.", "A calculation may also rest on runs that weren't added for it."]}}